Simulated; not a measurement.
{"formula": "Ba3NdRu2O9", "space_group": "P6_3/mmc", "property": "lattice thermal conductivity", "of": {"temperature_K": 300}, "method": {"name": "harmonic phonons by finite displacements in r²SCAN", "program": "Our DFT code for the forces and phonopy 4.13 for the interpolation, with our own scripts for the force constants and sums", "known_error": "In our tests of r²SCAN, 11 of 136 crystals with a measured structure had an imaginary mode, and in 7 crystals whose lowest mode was at 20i to 73i cm⁻¹, VASP's lay within 9 cm⁻¹ of it."}, "notes": ["Its magnetic state has less symmetry than its space group, as has any distortion that comes with it, which can split modes, and where it makes two kinds of one named point, the softer is listed.", "Our tests of these vibrations against measurement had no crystal with a partly filled 4f shell in the core.", "The remaining notes are on the crystal's structure and ground state.", "Nd is calculated as trivalent, with its 4f electrons held in the core, so their moment and levels are left out. Its PAW file is pslibrary's, regenerated with an added f projector that was set by agreement with VASP.", "r²SCAN can choose the wrong magnetic order, or give one to a crystal that really has none."], "caution": "Some of these results are doubtful; see the notes after them.", "values": {"conductivity_W_per_m_K": null}, "structure": {"cell": {"a": 5.954, "c": 14.896}, "sites": [["Ba", "2b", 0, 0, 0.25], ["Ba", "4f", "1/3", "2/3", 0.1075], ["Nd", "2a", 0, 0, 0], ["Ru", "4f", "1/3", "2/3", 0.6642], ["O", "6h", 0.5106, 0.0212, 0.25], ["O", "12k", 0.1775, 0.355, 0.594]], "relaxed_in": "r²SCAN", "starting_structure": "a measured one from the Crystallography Open Database"}, "ground_state": {"method": "r²SCAN", "program": "our DFT code", "energy_above_hull_meV_per_atom": 0, "magnetic_order_without_4f_moments": "antiferromagnetic"}, "notes_on_the_results": {"notes": ["No conductivity was calculated, since the Boltzmann equation needs every phonon to be real.", "There are imaginary modes at 1 of the 6 wavevectors that were calculated. The lowest calculated mode is 40i cm⁻¹ at Γ. It has 100% of its kinetic energy on O, and moves the atoms mostly perpendicular to c. O moves furthest. So the crystal would distort at 0 K, unless zero-point motion prevents it. Heat can make such a structure stable, which harmonic phonons can't show.", "The remaining notes are on the crystal's structure and ground state.", "Without a U, the gap in r²SCAN of a compound with moments on an open d shell can be several times too narrow.", "The ground state leaves out spin–orbit coupling, which is strong on Ru, and can change or remove the moments, and with them the order and any gap."]}, "run_times": {"this_property": ["Our DFT code, r²SCAN single point, 123 runs (spin-polarised): from 64 s (60 atoms, 64 k-points) to 6.1 min (120 atoms, 32 k-points) on 16 vCPUs (AMD EPYC), summing to 7.5 h.", "Our DFT code, PBEsol+U single point, 3 runs (60 atoms, spin-polarised): from 35 s (12 k-points) to 93 s (48 k-points) on 16 vCPUs (AMD EPYC), summing to 3.2 min.", "Our DFT code, PBEsol+U relaxation (60 atoms, 24 k-points, spin-polarised, 7 steps): 4.2 min on 16 vCPUs (AMD EPYC).", "Our DFT code, PBEsol+U single point with band energies, 3 runs (60 atoms, 48 k-points, spin-polarised): from 85 s (bands at 6 k-points) to 4.3 min (bands at 67 k-points) on 16 vCPUs (AMD EPYC), summing to 8.2 min.", "Our DFT code, PBEsol+U DFPT permittivity and Born charges with their ground state (60 atoms, 36 k-points, 192-point k-mesh for the field's response in a reduced basis, spin-polarised): 33 min on 32 vCPUs (Intel Xeon).", "phonopy, phonon spectrum and thermal properties from given force constants (30 atoms): 6 s on 4 vCPUs (AMD EPYC).", "phonopy, phonon density of states from given force constants (30 atoms): 2 s on 4 vCPUs (AMD EPYC).", "Together these used 142 vCPU-hours."]}}